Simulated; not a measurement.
{"formula": "Ca5Sn2As6", "space_group": "Pbam", "property": "point defect", "of": {"defect": "Sn on As's site", "site": ["As", "4g", 0.1259, 0.7982, 0]}, "method": {"name": "r²SCAN+rVV10 supercell at one k-point, searched from several starting structures in PBEsol, corrected for its size, and set against HSE06's band edges", "program": "VASP 6.6.1, with our DFT code for the band edges and the permittivity, and pydefect 0.10.1 for the correction"}, "notes": ["Only the nearest neighbours are listed, so longer bonds may be left out."], "caution": "Some of these results are doubtful; see the notes after them.", "structure": {"cell": {"a": 11.806, "b": 13.577, "c": 4.124}, "sites": [["Ca", "2a", 0, 0, 0], ["Ca", "4g", 0.1234, 0.2396, 0], ["Ca", "4g", 0.128, 0.5656, 0], ["Sn", "4h", 0.2141, 0.8927, 0.5], ["As", "4g", 0.1259, 0.7982, 0], ["As", "4h", 0.0674, 0.3877, 0.5], ["As", "4h", 0.1693, 0.0808, 0.5]], "relaxed_in": "r²SCAN+rVV10", "starting_structure": "a calculated one from the Materials Project"}, "values": {"host_band_gap_eV": 0.8, "stable_charges": [0, -1], "transition_levels": [{"charges": "0/-1", "above_valence_band_eV": 0.01, "below_conduction_band_eV": 0.79, "kind": "shallow acceptor"}], "formation_energy_with_fermi_level_at_valence_band_top_eV": {"0": 1.19, "-1": 1.2}, "formation_energy_with_fermi_level_in_mid_gap_eV": 0.8, "growth_for_these_energies": {"favours_the_defect": "most", "chemical_potentials_from_elements_at_0_K_eV": {"Sn": -0.05, "As": -0.66}, "in_equilibrium_with": ["solid Ca₅As₄ (structure by analogy)", "solid CaSnAs from Alexandria"]}, "opposite_growth": {"chemical_potentials_from_elements_at_0_K_eV": {"Sn": -0.35, "As": -0.09}, "in_equilibrium_with": ["solid CaAs₃ from the Materials Project", "solid Ca₂As₃ from the Materials Project"], "adds_to_formation_energy_eV": 0.88}}, "ground_state": {"method": "r²SCAN+rVV10", "program": "our DFT code", "energy_above_hull_meV_per_atom": 0, "magnetic_order": "none"}, "notes_on_the_results": {"notes": ["Charges from +1 to −1 were calculated, in a supercell of 78 atoms whose images lie 11.8 Å apart. There, at one mean-value k-point, away from Γ, VASP relaxed eleven defect structures with PBEsol, and then, with r²SCAN+rVV10, the best at each charge that the defect held. A relaxation stops, often at its first step in the second functional, once it is predicted to gain under 4 meV more in the first or 8 meV in the second, and that gain is counted. One that runs out of steps may have up to 50 meV left. The size correction (after Kumagai and Oba) uses a static permittivity of 18 to 21 by axis. Of three sites it is on the one that is lowest at a charge of −1, by 0.49 and 0.61 eV in PBEsol. Its other charges were started only there, and on another site its levels may differ.", "Aligned by the mean electrostatic potential, HSE06's valence-band top lies 0.14 eV below r²SCAN+rVV10's, and its conduction-band bottom 0.13 eV above r²SCAN+rVV10's, whose gap is 0.53 eV with the supercell's settings. These values leave out spin–orbit coupling, which hardly changes the ground state's gap. Unless it is said below, a deep level stays put while those edges move, so its depth changes by that edge's shift.", "The level (0/−1) is shallow: no deeper state of its hole was found by a search that began in PBEsol, and a hydrogen-like model with a calculated band mass of 0.36 free-electron masses binds it by roughly 0.013 eV.", "At a charge of −1, it has 2 Sn at 2.79 Å and 4 Ca at 3.01 to 3.22 Å, where As had 2 Sn at 2.64 Å and 4 Ca at 2.99 to 3.16 Å.", "With the Fermi level at the valence-band top, the formation energy is 1.37 eV at a charge of +1. By these runs that charge is never stable, and in a larger cell the defect may not keep it.", "The remaining notes are on the crystal's structure and ground state.", "At its size, the gap in r²SCAN+rVV10 is typically 20 to 40% too narrow, by our tests, and can be under half the real one."], "on_the_method": {"known_error": "This sort of defect wasn't checked systematically, but donors' levels deeper than 0.1 eV were 0.4 eV from measured ones on average, and anion vacancies' 0.6 eV; formation energies were 0.5 eV off for Schottky and Frenkel pairs, nearly all in halides, and a like calculation of neutral oxygen vacancies was 0.8 eV off."}}, "run_times": {"this_property": ["Our DFT code, r²SCAN single point (26 atoms, 20 k-points): 49 s on 4 vCPUs (AMD EPYC).", "Our DFT code, r²SCAN single point (26 atoms, 72 k-points): 22 s on 16 vCPUs (AMD EPYC).", "Our DFT code, r²SCAN single point with band energies, 2 runs (26 atoms, 40 k-points): 20 s (bands at 21 k-points) and 45 s (bands at 75 k-points) on 16 vCPUs (AMD EPYC).", "Our DFT code, HSE06 single point with band energies (26 atoms, 24 k-points, bands at 7 k-points): 7.2 min on 32 vCPUs (AMD EPYC).", "Our DFT code, r²SCAN single point with band energies (26 atoms, 32 k-points, bands at 4 k-points): 47 s on 4 vCPUs (AMD EPYC).", "Our DFT code, r²SCAN DFPT Γ-point phonons, permittivity and Born charges with their ground state (26 atoms, 72 k-points, further k-points of its own for the field's response): 9.7 min on 16 vCPUs (AMD EPYC).", "pydefect, finite-size charge corrections, 10 runs: 2 to 4 s each on 4 vCPUs (AMD EPYC), summing to 25 s.", "Its runs, timed or not, include those on the perfect crystal, and any on an element, but not those behind its hull of competing phases."]}}